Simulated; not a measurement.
{"formula": "TaIrSi", "space_group": "Pnma", "property": "Seebeck coefficient against doping and temperature", "of": {"carriers": "holes"}, "method": {"name": "Boltzmann equation at a constant relaxation time, on HSE06's bands with spin–orbit coupling, as our own script fitted them to its levels and r²SCAN's", "program": "The DFT code and BoltzTraP2 26.3.1", "known_error": "In our tests on five undoped semimetals at 300 K, it had the wrong sign in two, and missed the measured coefficients by 8 to 79 μV/K, while it gave another, Fe₂VAl, a false gap of about 1 eV. In later tests with the DFT code on ScAs and WSi₂, whose bands overlap by over 1 eV, it had the right signs, and missed their small coefficients by up to 7 μV/K. Our only test on a doped crystal whose bands overlap by over 0.1 eV in r²SCAN was Cu₃SbSe₄, which is really a semiconductor, and there it missed measured coefficients by up to 370 μV/K."}, "notes": ["BoltzTraP2 interpolated the bands from 726 k-points that symmetry leaves distinct, and misses further points near the edges by about 2 meV.", "Each mass is that of one parabolic band with as many holes and the same conductivity or Seebeck coefficient. Those are of the holes alone, and count the undoped crystal's own among them.", "The values without an axis are for grains of all orientations side by side.", "While one sign of carrier conducts, the coefficient depends on how the relaxation time changes with energy, and not on its length. The second set of values has scattering in proportion to the density of states, which in doped crystals missed measurements by more, nearly always falling short, and sometimes had the wrong sign. Among undoped semimetals it had the measured sign in CoSi, NbP, NbAs, TaAs and ScAs, but on r²SCAN's bands not in Fe₂VAl.", "Doping only moves the Fermi level in the static crystal's bands, which is crude at 10²¹ per cm³. Phonon drag and polarons are left out, and whether the crystal can be so doped or so heated isn't calculated."], "caution": "Some of these results are doubtful; see the notes after them.", "structure": {"cell": {"a": 6.401, "b": 3.78, "c": 7.275}, "sites": [["Ta", "4c", 0.024, 0.25, 0.1714], ["Ir", "4c", 0.145, 0.25, 0.5654], ["Si", "4c", 0.2686, 0.25, 0.8758]], "relaxed_in": "r²SCAN", "starting_structure": "a measured one from the Crystallography Open Database"}, "values": {"net_doping_per_cm3": [1e+18, 1e+19, 1e+20, 1e+21], "seebeck_coefficient_microvolt_per_K": {"300 K": [-3, -3, -3, 1], "600 K": [-6, -6, -5, 1], "900 K": [-8, -8, -7, 1]}, "seebeck_coefficient_with_scattering_by_density_of_states_microvolt_per_K": {"300 K": [-9, -9, -10, -9], "600 K": [-16, -16, -17, -15], "900 K": [-19, -19, -20, -20]}, "seebeck_coefficient_by_axis_microvolt_per_K": {"a": {"300 K": [0, 0, 0, -2], "600 K": [0, 0, -1, -4], "900 K": [-2, -2, -2, -4]}, "b": {"300 K": [-8, -8, -8, 4], "600 K": [-14, -14, -12, 3], "900 K": [-17, -16, -15, 2]}, "c": {"300 K": [2, 2, 2, -2], "600 K": [2, 2, 2, 3], "900 K": [3, 3, 3, 8]}}, "conductivity_over_relaxation_time_1e18_per_ohm_m_s": {"300 K": [63, 63, 63, 62], "600 K": [64, 64, 64, 63], "900 K": [65, 65, 65, 64]}, "conductivity_over_relaxation_time_by_axis_1e18_per_ohm_m_s": {"a": {"300 K": [62, 62, 62, 61], "600 K": [61, 61, 61, 60], "900 K": [61, 61, 61, 60]}, "b": {"300 K": [85, 84, 84, 81], "600 K": [88, 88, 87, 85], "900 K": [93, 93, 92, 90]}, "c": {"300 K": [42, 42, 43, 42], "600 K": [42, 42, 42, 43], "900 K": [42, 42, 42, 43]}}, "undoped_seebeck_coefficient_microvolt_per_K": {"300 K": -3, "600 K": -6, "900 K": -8}, "undoped_seebeck_coefficient_with_scattering_by_density_of_states_microvolt_per_K": {"300 K": -9, "600 K": -16, "900 K": -19}, "undoped_seebeck_coefficient_by_axis_microvolt_per_K": {"a": {"300 K": 0, "600 K": 0, "900 K": -2}, "b": {"300 K": -8, "600 K": -14, "900 K": -17}, "c": {"300 K": 2, "600 K": 2, "900 K": 3}}, "undoped_conductivity_over_relaxation_time_1e18_per_ohm_m_s": {"300 K": 63, "600 K": 64, "900 K": 65}, "undoped_conductivity_over_relaxation_time_by_axis_1e18_per_ohm_m_s": {"a": {"300 K": 62, "600 K": 61, "900 K": 61}, "b": {"300 K": 85, "600 K": 88, "900 K": 93}, "c": {"300 K": 42, "600 K": 42, "900 K": 42}}, "undoped_carriers_of_each_sign_per_cm3": {"300 K": 6e+20, "600 K": 6.8e+20, "900 K": 7.9e+20}, "fermi_level_below_the_valence_band_top_eV": {"300 K": [0.27, 0.27, 0.28, 0.37], "600 K": [0.27, 0.27, 0.28, 0.37], "900 K": [0.26, 0.27, 0.27, 0.36]}, "conductivity_mass_in_electron_masses": {"300 K": [0.69, 0.69, 0.7, 0.85], "600 K": [0.76, 0.76, 0.77, 0.91], "900 K": [0.86, 0.86, 0.87, 1.0]}, "seebeck_mass_in_electron_masses": {"300 K": [1.1, 1.1, 1.1, 1.2], "600 K": [1.1, 1.1, 1.1, 1.1], "900 K": [1.1, 1.1, 1.1, 1.1]}, "highest_power_factor_over_relaxation_time_1e10_W_per_m_K2_s": {"300 K": 0.0024, "600 K": 0.0043, "900 K": 0.013}, "doping_at_that_power_factor_per_cm3": {"300 K": 1e+21, "600 K": 1e+21, "900 K": 1e+21}, "seebeck_coefficient_at_that_power_factor_microvolt_per_K": {"300 K": 1, "600 K": 1, "900 K": 1}, "overlap_of_these_bands_eV": 0.52}, "ground_state": {"method": "r²SCAN", "program": "dft", "energy_above_hull_meV_per_atom": 0, "magnetic_order": "none"}, "notes_on_the_results": {"notes": ["The bands are r²SCAN's, corrected by a fit to HSE06's own levels at 54 k-points. Near the edges the fit misses a point that is left out of it by about 17 meV, on average.", "The bands have an overlap of 0.52 eV, against an overlap of 0.42 eV in r²SCAN with spin–orbit coupling. A narrow gap or an overlap can change much with the method, and these results with it.", "Within 0.3 eV of their top, the valence bands have maxima at a point near k = (0, 0.09, 0) (2 valleys). Here k is in the reciprocal axes of the conventional cell. Valleys with a barrier of under 15 meV between them count as one.", "If the real crystal has a gap, even HSE06 may leave it too narrow or closed, since the structure was relaxed without one, which can move the bonds that set it.", "The undoped crystal's own electrons and holes change the coefficient by 10 μV/K or more up to 10²¹ per cm³ at 300 K, up to 10²¹ at 600 K and up to 10²¹ at 900 K, and the second set's often at heavier doping and lower temperature too. Those values, of which some even have their sign reversed, hang on the overlap, and on giving electrons and holes the same relaxation time.", "The undoped values hang on the overlap, and the coefficient above all on the assumption that electrons and holes have the same relaxation time.", "The highest power factor is sought among the dopings of 10¹⁷ to 10²¹ per cm³ that give the coefficient the carriers' own sign, and leave the Fermi level within 0.5 eV of the overlap. At 300, 600 and 900 K it is still rising at one of those limits. At 300, 600 and 900 K its coefficient is under 100 μV/K in size, so the carriers' own conduction of heat would leave a poor thermoelectric."]}, "run_times": {"this_property": ["r²SCAN+SOC single point with band energies, 13 runs (12 atoms, 320 k-points): from 23 s (bands at 12 k-points) to 47 s (bands at 87 k-points) on 16 vCPUs (AMD EPYC), summing to 7.6 min.", "Gaussian-process model of a hybrid's correction to the bands, 4 runs: 2 to 3 s each on 4 vCPUs (Intel Xeon), summing to 9 s.", "HSE06+SOC single point with band energies, 4 runs (12 atoms, 45 k-points, light settings): from 7.0 min (bands at 9 k-points) to 9.4 min (bands at 12 k-points) on 16 vCPUs (AMD EPYC), summing to 33 min.", "BoltzTraP2, band interpolation and Boltzmann transport (12 atoms, 11 bands, 726 irreducible k-points): 23 s on 4 vCPUs (Intel Xeon).", "BoltzTraP2, band interpolation and search for valleys (12 atoms, 11 bands, 726 irreducible k-points): 18 s on 4 vCPUs (Intel Xeon).", "Together these used 11 vCPU-hours."]}}